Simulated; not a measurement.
{"formula": "BaCu2O2", "space_group": "I4_1/amd", "property": "refractive index and optical absorption", "method": {"name": "r²SCAN by independent particles, moved to HSE06's gap, without excitons, local fields, phonons or spin–orbit coupling", "program": "dft", "known_error": "In our tests on 54 crystals with direct gaps over 1.2 eV, it missed the refractive index measured below the gap by 3% on average, while Abbe numbers were about a quarter too high, and absorption near the edge was often only half the measured."}, "notes": ["The onsets share the error of HSE06's gap. In our tests on 80 compounds of Cu or Ag, HSE06 missed the measured gap by 0.35 eV on average, and was usually too narrow.", "The remaining notes are on the crystal's structure and ground state.", "r²SCAN puts Cu's and Ag's filled d levels too high, so such a compound's gap is typically 0.8 to 1.5 eV too narrow, and can close."], "values": {"refractive_index_at_long_wavelengths": 2.24, "electronic_permittivity": 5.0, "refractive_index_at_589_nm": 2.37, "refractive_index_at_589_nm_by_polarisation": {"across c": 2.39, "along c": 2.34}, "birefringence_at_long_wavelengths": 0.025, "birefringence_at_589_nm": 0.048, "abbe_number": null, "onset_of_direct_absorption_at_1_per_μm_eV": 2.76, "onset_above_band_gap_eV": 0.17, "onset_of_direct_absorption_at_10_per_μm_eV": 3.67, "direct_absorption_at_589_nm_per_μm": 0, "efficiency_of_an_ideal_solar_cell_0.5_μm_thick_by_direct_absorption_percent": 7.2}, "structure": {"origin_choice": 2, "cell": {"a": 5.729, "c": 10.034}, "sites": [["Ba", "4a", 0, 0.75, 0.125], ["Cu", "8d", 0, 0, 0.5], ["O", "8e", 0, 0.25, 0.1372]], "relaxed_in": "r²SCAN", "starting_structure": "a measured one from the Crystallography Open Database"}, "ground_state": {"method": "r²SCAN", "program": "dft", "energy_above_hull_meV_per_atom": 0, "magnetic_order": "none"}, "notes_on_the_results": {"notes": ["Every transition is moved up by 1.00 eV, which makes the least direct gap 2.58 eV, as in HSE06. That is also its band gap.", "The transition across r²SCAN's least direct gap, at Γ, is forbidden or nearly so: its Kane energy 2|p|²/m is under 0.01 eV. The first transition at that point whose mean Kane energy is 1 eV or more lies 0.15 eV higher.", "Some polarisation reaches 1 per μm at 2.74 eV, and at 3.44 eV all of them do, a spread of 0.70 eV. By axis, it is first reached at 2.74 eV across c and 3.44 eV along c.", "Up to 10 eV, the mean ε₂, smoothed, has a peak of 7.4 at 5.1 eV.", "The mean index rises by 0.1341 from 656 to 486 nm, for an Abbe number of 10.2, which doesn't count, since the crystal absorbs at or near those wavelengths.", "Sunlight (AM1.5G) offers 5.2 mA/cm² above the band gap of 2.58 eV, of which a film 500 nm thick on a mirror, with no reflection at its front, absorbs 3.4. With only the radiative loss of a perfect absorber with that gap, a film's efficiency would be 7.2%."]}, "run_times": {"this_property": ["HSE06 single point (10 atoms, 75 k-points): 13 s on 16 vCPUs (AMD EPYC).", "r²SCAN single point with independent-particle optics, 2 runs (10 atoms, 5×5×5 k-mesh): 10 s (1 k-point for the optics, 26 empty bands) and 2.1 min (44 empty bands) on 4 vCPUs.", "Together these used 12 vCPU-minutes."]}}